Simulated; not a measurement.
{"formula": "MnAsSe", "space_group": "Pmn2_1", "property": "Bader charges", "method": {"name": "r²SCAN, with Bader's analysis of the density", "program": "our DFT code", "known_error": "In our tests on over 100 crystals, our DFT code's and VASP's mean charges of an element differed by 0.01 e in the median, and by about 0.3 e at most, in perchlorates, where our DFT code's match a calculation with all the electrons."}, "notes": ["A Bader charge is not an oxidation state: in a salt it's usually smaller, and in an alloy it also counts how the atoms share the space.", "Our own script averages the atoms' charges, and gives any maximum of the density on a bond between two like atoms of a non-metal or metalloid to those atoms.", "Electrons between the atoms, as in an electride, count as an atom's unless the density has a maximum there.", "The remaining notes are on the crystal's structure and ground state.", "r²SCAN can give a metal moments that are too large, or that the real one lacks, and can choose the wrong order.", "r²SCAN's large moments on Mn made several metals' volumes over 5% too large in our tests."], "caution": "The crystal's structure or ground state is in some doubt; see the notes after the results.", "values": {"mean_charges_e": {"Mn": 1.03, "As": -0.32, "Se": -0.7}, "mean_basin_volumes_Å3": {"Mn": 12.0, "As": 23.8, "Se": 25.7}}, "structure": {"cell": {"a": 3.822, "b": 5.132, "c": 6.274}, "sites": [["Mn", "2a", 0, 0.2527, 0], ["As", "2a", 0, 0.4442, 0.3793], ["Se", "2a", 0, 0.0663, 0.614]], "relaxed_in": "r²SCAN", "starting_structure": "a calculated one from the Alexandria database"}, "ground_state": {"method": "r²SCAN", "program": "our DFT code", "energy_above_hull_meV_per_atom": 168, "magnetic_order": "antiferromagnetic"}, "notes_on_the_results": {"notes": ["The remaining notes are on the crystal's structure and ground state.", "The crystal's relaxation moved far from the starting structure."]}, "run_times": {"this_property": ["Our DFT code, r²SCAN single point with Bader charges (12 atoms, 352 k-points, spin-polarised): 74 s on 16 vCPUs (AMD EPYC)."]}}